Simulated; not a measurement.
{"formula": "TaV2Ru", "space_group": "F-43m", "property": "relaxed structure and formation energy", "method": {"name": "r²SCAN", "program": "dft", "known_error": "On magnetic metals in our tests, it missed measured formation enthalpies by 0.08 eV per atom and volumes by 2% on average. Its competing phases and elements may have used any of our builds. Put on one zero, their energies agreed within 0.13 meV per atom in nine of ten, but about one magnetic run in fifty ended in another state."}, "notes": ["A learned potential took the relaxation's first steps, and DFT finished it. No distortion of lower symmetry was looked for, except any that an order of spins or orbitals brings, so the crystal may be unstable against one.", "The values with spin–orbit coupling rest on a further run, with no atom moved and the spins started along c. All the others leave it out.", "The hull is built from a list of measured and predicted phases of these elements, in the same method. Most of those were relaxed by a learned potential and then loosely by DFT, which in a few left the potential's cell as it was.", "In our tests the cohesive energies of 22 transition metals missed by 0.4 eV per atom on average, and a compound carries its elements' errors in proportion.", "The states at the Fermi level are averaged over about 0.1 eV.", "A label such as V1 counts that element's sites, in the structure's order.", "The formation energy is relative to bcc Ta, bcc V and hcp Ru.", "Our list of phases has no other structure of this formula, so none was compared.", "r²SCAN can give a metal moments that are too large, or that the real one lacks, and can choose the wrong order."], "values": {"formation_energy_eV_per_atom": -0.288, "energy_above_hull_meV_per_atom": 64, "cohesive_energy_eV_per_atom": 6.19, "band_gap_eV": 0.0, "states_at_fermi_level_per_eV_per_atom": 0.55, "unenhanced_sommerfeld_coefficient_mJ_per_K2_per_mol_of_atoms": 1.29, "density_g_per_cm3": 10.95, "volume_Å3_per_atom": 14.55, "magnetic_order": "ferrimagnetic", "kind_of_order_is_decided_in_this_method": true, "net_moment_μB_per_formula_unit": 0.74, "formation_energy_with_spin_orbit_eV_per_atom": -0.292, "band_gap_with_spin_orbit_eV": 0.0, "states_at_fermi_level_with_spin_orbit_per_eV_per_atom": 0.57, "dimensions_of_bonding": 3, "is_polar": false, "nearest_neighbours_Å": {"Ta–Ru": 2.66, "Ta–V": 2.66, "V–V": 2.66}, "neighbours": {"Ta": "10 V (4 at 2.66 and 6 at 3.08 Å) and 4 Ru at 2.66 Å", "V1": "4 V at 2.66 Å, 4 Ru at 2.66 Å and 6 Ta at 3.08 Å", "V2": "4 V at 2.66 Å, 4 Ta at 2.66 Å and 6 Ru at 3.08 Å", "Ru": "4 Ta at 2.66 Å and 10 V (4 at 2.66 and 6 at 3.08 Å)"}, "lowest_mixture_of_other_formulas": [{"formula": "Ta2V3Ru", "space_group": "R-3m", "share_of_atoms": 0.395, "formation_energy_eV_per_atom": -0.316, "structure_is_from": "Alexandria"}, {"formula": "V5Ru2", "space_group": "C2/m", "share_of_atoms": 0.368, "formation_energy_eV_per_atom": -0.361, "structure_is_by_analogy": true}, {"formula": "Ta3VRu2", "space_group": "Cmmm", "share_of_atoms": 0.237, "formation_energy_eV_per_atom": -0.393, "structure_is_from": "our own calculations"}], "energy_above_that_mixture_meV_per_atom": 64}, "structure": {"cell": {"a": 6.152}, "sites": [["Ta", "4a", 0, 0, 0], ["V", "4b", 0.5, 0.5, 0.5], ["V", "4c", 0.25, 0.25, 0.25], ["Ru", "4d", 0.75, 0.75, 0.75]], "relaxed_in": "r²SCAN", "before_relaxation": {"source": "a calculated one from the Open Quantum Materials Database", "space_group": "F-43m", "cell": {"a": 6.148}, "sites": [["Ta", "4a", 0, 0, 0], ["V", "4b", 0.5, 0.5, 0.5], ["V", "4c", 0.25, 0.25, 0.25], ["Ru", "4d", 0.75, 0.75, 0.75]]}}, "run_times": {"relaxation_and_ground_state": ["The learned potential PET-OMat, first guess at the structure, which DFT may not use (4 atoms): 12 s on 4 vCPUs (AMD EPYC).", "r²SCAN single point, 3 runs (spin-polarised): from 34 s (8 atoms, 256 k-points, light settings) to 47 s (4 atoms, 6×6×6 k-mesh) on 4 vCPUs (AMD EPYC), summing to 1.9 min.", "r²SCAN relaxation (4 atoms, 9×9×9 k-mesh, spin-polarised, 5 steps): 14 s on 4 vCPUs (AMD EPYC).", "r²SCAN relaxation (4 atoms, 15×15×15 k-mesh, spin-polarised, 4 steps): 11 s on 16 vCPUs (AMD EPYC).", "r²SCAN single point, 6 runs (light settings): from 4 s (4 atoms, 8×8×8 k-mesh) to 31 s (16 atoms, 128 k-points, spin-polarised) on 4 vCPUs, summing to 1.7 min.", "r²SCAN single point with band energies (4 atoms, 15×15×15 k-mesh, bands at 132 k-points, spin-polarised): 35 s on 4 vCPUs (AMD EPYC).", "r²SCAN single point with density of states (4 atoms, 13×13×13 k-mesh, spin-polarised): 27 s on 4 vCPUs (AMD EPYC).", "r²SCAN+SOC single point with density of states (4 atoms, 13×13×13 k-mesh): 21 s on 16 vCPUs (AMD EPYC).", "Together these used 29 vCPU-minutes."]}}